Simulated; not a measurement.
{"formula": "Cr3Pd12Al", "space_group": "P4/mmm", "property": "Bader charges", "method": {"name": "r²SCAN, with Bader's analysis of the density", "program": "our DFT code", "known_error": "In our tests on over 100 crystals, our DFT code's and VASP's mean charges of an element differed by 0.01 e in the median, and by about 0.3 e at most, in perchlorates, where our DFT code's match a calculation with all the electrons."}, "notes": ["Sites are numbered by element in the order of the structure's list, and are given only where an element's atoms differ by 0.05 e or more.", "A Bader charge is not an oxidation state: in a salt it's usually smaller, and in an alloy it also counts how the atoms share the space.", "Our own script averages the atoms' charges, and gives any maximum of the density on a bond between two like atoms of a non-metal or metalloid to those atoms.", "Electrons between the atoms, as in an electride, count as an atom's unless the density has a maximum there.", "The remaining notes are on the crystal's structure and ground state.", "r²SCAN puts the magnetic metals Cr, Fe and Co too low in energy beside many of their compounds, so one that has been made can seem unstable, most of all where that element is among its competing phases.", "r²SCAN can give a metal moments that are too large, or that the real one lacks, and can choose the wrong order."], "structure": {"cell": {"a": 3.894, "c": 15.486}, "sites": [["Cr", "1a", 0, 0, 0], ["Cr", "2g", 0, 0, 0.2503], ["Pd", "1c", 0.5, 0.5, 0], ["Pd", "1d", 0.5, 0.5, 0.5], ["Pd", "2h", 0.5, 0.5, 0.2512], ["Pd", "4i", 0, 0.5, 0.1255], ["Pd", "4i", 0, 0.5, 0.3774], ["Al", "1b", 0, 0, 0.5]], "relaxed_in": "r²SCAN", "starting_structure": "a calculated one from the Alexandria database"}, "values": {"mean_charges_e": {"Cr": 1.02, "Pd": -0.4, "Al": 1.76}, "charges_of_unlike_sites_e": {"Pd1": -0.34, "Pd2": -0.52, "Pd3": -0.35, "Pd4": -0.34, "Pd5": -0.47}, "mean_basin_volumes_Å3": {"Cr": 10.7, "Pd": 16.3, "Al": 7.1}}, "ground_state": {"method": "r²SCAN", "program": "our DFT code", "energy_above_hull_meV_per_atom": 12, "magnetic_order": "antiferromagnetic"}, "run_times": {"this_property": ["Our DFT code, r²SCAN single point with Bader charges (32 atoms, 384 k-points, spin-polarised): 4.2 min on 16 vCPUs (Intel Xeon)."]}}